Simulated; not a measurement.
{"formula": "Na3Zn2SbO6", "space_group": "C2/m", "property": "relaxed structure and formation energy", "method": {"name": "r²SCAN", "program": "dft", "known_error": "On oxides and halides in our tests, it missed measured formation enthalpies by 0.07 eV per atom and volumes by 1% on average. Its competing phases and elements may have used any of our builds. Put on one zero, their energies agreed within 0.13 meV per atom in nine of ten, but about one magnetic run in fifty ended in another state."}, "notes": ["A learned potential took the relaxation's first steps, and DFT finished it. No distortion of lower symmetry was looked for, except any that an order of spins or orbitals brings, so the crystal may be unstable against one.", "The values with spin–orbit coupling rest on a further run, with no atom moved. All the others leave it out.", "The hull is built from a list of measured and predicted phases of these elements, in the same method. Most of those were relaxed by a learned potential and then loosely by DFT, which in a few left the potential's cell as it was.", "A label such as Na1 counts that element's sites, in the structure's order.", "The formation energy is relative to bcc Na, hcp Zn, rhombohedral Sb and O₂ molecules.", "Our list of phases has no other structure of this formula, so none was compared.", "The gap in r²SCAN is typically 20 to 30% too narrow, by our tests."], "structure": {"cell": {"a": 5.364, "b": 9.272, "c": 5.64, "beta": 108.56}, "sites": [["Na", "2a", 0, 0, 0], ["Na", "4g", 0, 0.3257, 0], ["Zn", "4h", 0, 0.166, 0.5], ["Sb", "2d", 0, 0.5, 0.5], ["O", "4i", 0.2559, 0, 0.706], ["O", "8j", 0.2255, 0.343, 0.7072]], "relaxed_in": "r²SCAN", "before_relaxation": {"source": "a calculated one, made by putting other elements into a structure from the Materials Project or the Crystallography Open Database and relaxing it with the learned potential PET-OMat", "space_group": "C2/m", "cell": {"a": 5.452, "b": 9.399, "c": 5.756, "beta": 108.68}, "sites": [["Na", "2a", 0, 0, 0], ["Na", "4g", 0, 0.3269, 0], ["Zn", "4h", 0, 0.166, 0.5], ["Sb", "2d", 0, 0.5, 0.5], ["O", "4i", 0.2565, 0, 0.7048], ["O", "8j", 0.225, 0.3433, 0.7074]]}}, "values": {"formation_energy_eV_per_atom": -1.779, "energy_above_hull_meV_per_atom": 0, "cohesive_energy_eV_per_atom": 3.93, "band_gap_eV": 2.84, "gap_is_direct": false, "least_direct_gap_eV": 2.95, "density_g_per_cm3": 5.21, "volume_Å3_per_atom": 11.08, "magnetic_order": "none", "formation_energy_with_spin_orbit_eV_per_atom": -1.776, "band_gap_with_spin_orbit_eV": 2.85, "least_direct_gap_with_spin_orbit_eV": 2.95, "dimensions_of_bonding": 3, "is_polar": false, "nearest_neighbours_Å": {"Sb–O": 2.01, "Zn–O": 2.14, "Na–O": 2.34}, "neighbours": {"Na1": "6 O (4 at 2.34 and 2 at 2.47 Å) [NaO₆ octahedron, angles 77 to 103°]", "Na2": "6 O (2 at 2.34, 2 at 2.39 and 2 at 2.41 Å) [NaO₆ octahedron, angles 76 to 101°]", "Zn": "6 O (2 at 2.14 and 4 at 2.15 Å) [ZnO₆ octahedron, angles 80 to 96°]", "Sb": "6 O at 2.01 Å [SbO₆ octahedron]", "O1": "1 Sb at 2.01 Å, 2 Zn at 2.14 Å and 3 Na (2 at 2.39 and 1 at 2.47 Å)", "O2": "1 Sb at 2.01 Å, 2 Zn at 2.15 Å and 3 Na (2 at 2.34 and 1 at 2.41 Å)"}, "shortest_distances_of_other_pairs_Å": {"Na–Na": 3.02, "Zn–Zn": 3.08, "Zn–Sb": 3.09, "Na–Zn": 3.18, "Na–Sb": 3.21}, "lowest_mixture_of_other_formulas": [{"formula": "Na3SbO4", "space_group": "P2/c", "share_of_atoms": 0.667, "formation_energy_eV_per_atom": -1.829, "structure_is_from": "the Materials Project"}, {"formula": "ZnO", "space_group": "P6_3mc", "share_of_atoms": 0.333, "formation_energy_eV_per_atom": -1.636, "structure_is_from": "the Materials Project"}], "energy_above_that_mixture_meV_per_atom": -14}, "notes_on_the_results": {"notes": ["Through its 6 O, each Na shares edges with 6 Na, 4 Zn and 2 Sb, and corners with 4 Zn and 2 Sb. Through its 6 O, Zn shares edges with 6 Na, 3 Zn and 3 Sb, and corners with 6 Na. Through its 6 O, Sb shares edges with 6 Na and 6 Zn, and corners with 6 Na.", "The relaxed crystal is itself among the listed phases, one from Alexandria.", "No moments survive from a start with parallel spins.", "The band gap is indirect, from a point near k = (0.33, 1, −0.29) to Γ. The least direct gap lies at Γ. Here k is in the reciprocal axes of the conventional cell."]}, "run_times": {"relaxation_and_ground_state": ["The learned potential PET-MAD, first guess at the structure, which DFT may not use (12 atoms): 10 s on 4 vCPUs (AMD EPYC).", "r²SCAN single point, 3 runs (12 atoms): from 8 s (45 k-points) to 22 s (288 k-points) on 4 vCPUs (Intel Xeon), summing to 40 s.", "r²SCAN relaxation (12 atoms, 84 k-points, 6 steps): 20 s on 4 vCPUs (Intel Xeon).", "r²SCAN single point with band energies (12 atoms, 84 k-points, bands at 151 k-points): 8 s on 16 vCPUs (Intel Xeon).", "r²SCAN single point with band energies, 2 runs (12 atoms, 84 k-points): 8 s (bands at 10 k-points) and 12 s (bands at 30 k-points) on 4 vCPUs (Intel Xeon).", "r²SCAN+SOC single point with band energies (12 atoms, 45 k-points, bands at 13 k-points): 9 s on 16 vCPUs (Intel Xeon).", "Together these used 11 vCPU-minutes."]}}